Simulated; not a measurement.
{"material": "amorphous Ta₄₅Te₅₅ oxide", "nominal_atomic_percent": {"O": 68.99, "Ta": 13.95, "Te": 17.05}, "how_its_cells_were_made": "The learned potential PET-MAD-S 1.6 cooled 6 melts of about 100 atoms (starting temperature 3700 to 4400 K) at 82 to 97 K/ps, with its pressure corrected to DFT's, to 45% of their starting temperature, and then to 300 K in a few ps. VASP, in r²SCAN+rVV10 without spin, then relaxed each glass's atoms and volume at 0 K. Springs kept the hot anions from pairing. So fast a quench leaves more disorder than a real glass has, and the composition may really crystallise or unmix.", "cell": "Number 2 of 6. One cell's values scatter about the glass's.", "atoms_in_the_cell": {"O": 69, "Ta": 14, "Te": 17}, "structure": {"method": "A learned potential's quench, last relaxed in r²SCAN+rVV10 by our DFT code.", "cubic_cell_side_angstrom": 11.49, "positions_angstrom": {"O": [[8.19, 0.6, 8.36], [10.64, 5.17, 6.91], [4.71, 1.76, 3.75], [6.62, 4.06, 3.39], [4.4, 0.97, 7.07], [5.14, 10.8, 9.08], [4.74, 5.76, 8.01], [0.23, 9.39, 9.72], [1.49, 9.71, 6.21], [2.34, 3.17, 3.52], [4.7, 10.15, 4.12], [7.17, 1.89, 5.22], [2.69, 8.9, 8.74], [10.51, 0.46, 9.36], [7.67, 9.88, 4.41], [2.57, 6.21, 9.22], [9.27, 7.08, 8.37], [8.44, 6.82, 1.28], [11.1, 0.59, 4.78], [11.41, 6.53, 10.21], [9.35, 8.68, 6.18], [1.93, 7.85, 11.4], [0.12, 7.47, 5.17], [5.55, 8.01, 9.4], [7.21, 9.72, 7.55], [0.4, 7.54, 7.82], [2.06, 3.96, 10.2], [3.72, 5.55, 2.97], [2.57, 3.79, 7.46], [7.94, 3.07, 9.63], [9.38, 0.06, 2.74], [1.62, 10.48, 0.67], [9.0, 11.44, 6.0], [4.22, 9.41, 6.59], [10.92, 3.16, 9.49], [6.27, 8.23, 5.56], [4.85, 4.19, 10.37], [11.15, 8.76, 1.26], [11.23, 2.49, 2.7], [6.96, 0.11, 11.02], [4.17, 0.02, 1.71], [6.64, 0.4, 2.49], [2.12, 1.67, 5.84], [3.83, 1.52, 9.79], [8.89, 6.38, 5.5], [1.94, 0.75, 3.18], [9.2, 8.33, 3.22], [5.2, 9.53, 0.06], [10.93, 4.16, 0.42], [4.85, 3.17, 7.99], [4.22, 3.33, 1.53], [11.45, 3.43, 5.17], [8.34, 10.09, 0.99], [3.51, 8.92, 2.04], [7.06, 5.68, 9.73], [1.49, 0.34, 10.0], [9.43, 1.68, 0.33], [1.15, 9.51, 3.48], [6.02, 5.23, 1.01], [2.59, 1.56, 0.62], [8.25, 2.24, 2.43], [9.24, 8.17, 10.78], [9.66, 2.63, 7.23], [1.53, 7.08, 2.67], [1.87, 4.68, 1.34], [8.28, 4.32, 0.62], [9.29, 4.63, 2.9], [7.03, 6.76, 3.46], [6.59, 2.34, 0.4]], "Ta": [[7.95, 0.58, 1.11], [1.64, 8.72, 1.55], [3.35, 1.79, 2.44], [7.57, 5.35, 2.3], [9.37, 2.01, 8.98], [3.53, 4.55, 8.98], [10.41, 7.12, 6.73], [0.86, 1.84, 4.32], [7.99, 7.86, 4.68], [6.78, 3.88, 10.99], [6.62, 2.15, 3.58], [9.29, 8.51, 1.3], [9.81, 3.17, 1.71], [1.39, 7.64, 9.52]], "Te": [[9.54, 6.42, 10.14], [3.11, 0.06, 11.11], [1.74, 8.37, 4.81], [2.84, 10.27, 7.49], [1.82, 5.18, 3.14], [6.33, 6.72, 8.32], [11.42, 10.9, 10.73], [5.39, 1.33, 8.75], [0.63, 3.02, 10.93], [3.98, 5.11, 1.04], [3.7, 2.7, 6.32], [5.13, 9.93, 2.21], [8.93, 10.41, 7.6], [9.76, 10.66, 4.32], [6.42, 9.8, 10.17], [9.78, 3.91, 5.82], [5.94, 10.12, 5.64]]}}, "density": {"method": "The volume that VASP's r²SCAN+rVV10 gave after the learned potential's quench.", "known_error": "It was 4% from the measured density (root mean square) in 45 oxide glasses and dense films.", "g_per_cm3": 6.36}, "thermal_conductivity": {"method": "Calculated by the harmonic theory of Allen and Feldman, in r²SCAN+rVV10 without spin, by our plane-wave PAW DFT code. That relaxed the cell's atoms again at its volume, to 0.003 eV/Å, and found its force constants by perturbation theory, at 500 eV and Γ. They were interpolated to 4×4×4 wavevectors, with the long-ranged forces of the Born charges. A mode's diffusivity sums its couplings to the others by the heat flux, and we gave that sum's delta function a Gaussian's standard deviation of 1 meV, which is four spacings of the lower half of the modes. The modes have Bose–Einstein statistics, and the structure is frozen at every temperature. Anharmonicity, the long free paths of sound waves, any electrons' heat and a film's interfaces are left out.", "known_error": "It usually reads low, and it failed its check on films. For about 55 bulk oxide glasses at room temperature, it gave a median 0.8 of the measured value, and 0.65 to 1.1 for eight in ten. About a quarter of those were measured as diffusivities, which we multiplied by our own heat capacities. For 19 oxide and nitride films the median was 0.8 too, but that range was 0.5 to 1.6, and it predicted the changes between one laboratory's films no better than assuming none. In–Zn and In–Ga–Zn oxides read 0.45 to 0.75, and no oxide of Hf or Zr could be checked. Other temperatures are nearly unchecked, and the cold values can be much lower still, as Si₃N₄'s was at 100 K.", "cautions": ["Some of these results are doubtful; see the notes after them."], "at_300_k_w_per_m_k": 0.573, "along_x_y_and_z_at_300_k_w_per_m_k": [0.579, 0.578, 0.563], "by_temperature_w_per_m_k": {"100 K": 0.314, "150 K": 0.413, "200 K": 0.484, "250 K": 0.535, "300 K": 0.573, "400 K": 0.622, "500 K": 0.651, "600 K": 0.668}, "notes_on_the_results": {"cautions": ["In this cell, some interpolated modes away from Γ are imaginary, and are left out."]}}, "dielectric_response": {"method": "Perturbation theory in r²SCAN+rVV10 by our DFT code, on a shifted 2×2×2 mesh, with the ions' part from the harmonic modes at Γ. One soft mode can dominate that part in a cell.", "known_error": "These weren't themselves checked against measurements. In 356 oxide cells both constants were a median 2% above those of a method in VASP, whose static constant erred by about 25% against measured oxides. That one was 1.6 to 1.8 times too high for five of nine films with much La or Zr, and only 0.4 to 0.6 of the four highest measured constants, those of Nb₂O₅, SrTa₂O₆, LaLuO₃ and a bismuth borate.", "electronic_dielectric_constant": 4.38, "static_dielectric_constant": 30.8, "mean_born_charges_e": {"O": -2.41, "Ta": 6.54, "Te": 4.37}}, "run_times": ["r²SCAN+rVV10 relaxation, perturbation theory with a field and Allen–Feldman sums in our DFT code (100 atoms): 720 s on 16 vCPUs (AMD EPYC)."]}